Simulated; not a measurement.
{"reaction": "RuO2 → RuO + O", "what": "Loss of O from ruthenium dioxide as an atom, in the gas", "about": "Each species is calculated as one uncharged molecule in vacuum, in its lowest form found, whatever its form in a real solid, liquid or vapour. Molecules are chosen to fill series, and some have never been made.", "series": ["Loss of O from MO2 as an atom, in the gas", "Loss of O from RuOₙ as an atom, in the gas"], "method": {"program": "The DFT code, in Gaussian basis sets, with all electrons and scalar relativity (X2C).", "structures": "Shapes, conformers and spins were searched with the learned potential OrbMol-v2. The lowest few of each spin were then relaxed in PBE0-D3(BJ), which also gave the harmonic vibrations. That used x2c-TZVPPall on C and H, and the energies' basis on other atoms.", "energies": "Single points on those structures, each with a search for lower electronic states, in x2c-TZVPPall (quadruple zeta from K on) with added diffuse functions, and with no counterpoise correction. Open shells are unrestricted, and so is a singlet where that lowers it. Each species has the spin that is lowest in ωB97M-V, which is the main method. ωB97M(2) is a double hybrid. Its second-order term can fail badly for a partly filled d shell, above all in the first row.", "CCSD(T)": "On restricted Hartree–Fock orbitals, in x2c-TZVPPall, plus MP2's change on going to x2c-QZVPPall with added diffuse functions. Hf to Hg instead have cc-pwCVTZ-PP and cc-pwCVQZ-PP, with core potentials. The valence is correlated, with any shells just under it, and the rest is frozen. It isn't extrapolated to a complete basis.", "thermal_terms": "An ideal gas at 1 bar, of rigid rotors with PBE0-D3(BJ)'s unscaled harmonic vibrations. The entropy of modes under about 100 cm⁻¹ is damped by Grimme's formula. Only one conformer counts, so entropies and free energies of floppy molecules are rough. All the methods share these terms, and the spin–orbit shift.", "charges_and_bond_orders": "Intrinsic charges and spin populations come from the DFT code's own form of intrinsic atomic orbitals, and bond orders are Wiberg–Mayer indices in similar orbitals.", "spin_orbit_coupling": "Its shift is that of self-consistent two-component PBE0, in a triple-zeta basis with spin–orbit core potentials on heavy atoms. A light degenerate radical has its first-order lowering instead, and a free F, Cl or Br atom has its hydride's shift plus that lowering (an atom's from the DFT code's built-in PBE atom)."}, "check_against_measurements": "This reaction counts as unchecked, as the check had too few cases like it. On 30 measured transition metals' bond enthalpies (nearly all to F, Cl or methyl, and none of them to Zr or Hf), ωB97M-V is off by a mean of 18 kJ/mol (4.8%), and passes the marks that were set beforehand.", "check_of_the_search": "Of 139 random reactions that were searched again, with 2.5 times the effort and other random starts, 0 of 263 species and 2 of 32 saddles came out over 4 kJ/mol lower. The largest fall in a barrier was 41 kJ/mol (13%). The reaction enthalpies moved by a mean of 0.1 kJ/mol (0.04%). That leaves out 1 whose repeat hadn't ended.", "doubts": ["RuO has a degenerate ground state, whose spin–orbit lowering (about 12 kJ/mol to first order) is treated only roughly, and may be missed in part or wholly. Every method shares that error.", "Some of these results are doubtful; see the notes after them."], "products_less_reactants": {"enthalpy_at_298_K_kJ_per_mol": {"ωB97M-V": 514.5, "PBE0-D3(BJ)": 489.6, "r²SCAN-D4": 517.9, "ωB97M(2)": 569.2, "CCSD(T)": 532.2}, "agreement": "The 5 values agree on its sign. They span 80 kJ/mol, or 15% of ωB97M-V's.", "its_parts_kJ_per_mol": {"ωB97M-V electronic energy": 518.4, "spin–orbit shift": -0.8, "PBE0-D3(BJ) zero-point energy": -7.7, "heating to 298 K": 4.6}, "PBE0-D3(BJ)_entropy_at_298_K_J_per_mol_K": 133, "ωB97M-V_Gibbs_energy_at_1_bar_kJ_per_mol": {"298 K": 475, "500 K": 447, "700 K": 418}, "D3(BJ)_dispersion's_part_of_PBE0's_value_kJ_per_mol": 1.9}, "the_broken_bond_in_PBE0-D3(BJ)": {"ligand": "O", "distances_Å": {"Ru–O": 1.661}, "bond_order": 1.64, "relaxed_force_constant_N_per_m": 803, "ligand's_intrinsic_charge_e": -0.6, "ligand's_Bader_charge_e": -0.78, "electronic_energy_to_part_the_unrelaxed_fragments_kJ_per_mol": 494, "their_relaxation_afterwards_kJ_per_mol": {"the rest": -2, "the ligand": 0}}, "ceilings_on_the_rate": {"method": "A rough ceiling, as no path was searched: the equilibrium constant, times the rate at which the two products would rejoin if every collision of hard spheres 5 Å across did so, and at most kT/h. A barrier to rejoining, a change of spin or the need to line up makes the real rate lower, perhaps by powers of ten. It's the forward rate alone, in the high-pressure limit, so a small molecule at a reactor's pressure can be far slower, and a surface far faster. The rates aren't checked against measurements, and an error of 10 kJ/mol changes one 8-fold at 300 °C. The methods share their entropies, whose error can be tenfold too, and isn't in the spread.", "200 °C": {"log10_of_the_rate_per_s": {"ωB97M-V": -39.7, "PBE0-D3(BJ)": -37.0, "r²SCAN-D4": -40.1, "ωB97M(2)": -45.8, "CCSD(T)": -41.7}, "spread_across_methods_in_powers_of_ten": 8.8, "in_ωB97M-V": {"set_by": "the products' parting", "ΔH_kJ_per_mol": 517, "log10_of_the_prefactor_of_exp(−ΔH/RT)_per_s": 17.3}}, "300 °C": {"log10_of_the_rate_per_s": {"ωB97M-V": -29.8, "PBE0-D3(BJ)": -27.6, "r²SCAN-D4": -30.1, "ωB97M(2)": -34.8, "CCSD(T)": -31.4}, "spread_across_methods_in_powers_of_ten": 7.3, "in_ωB97M-V": {"set_by": "the products' parting", "ΔH_kJ_per_mol": 518, "log10_of_the_prefactor_of_exp(−ΔH/RT)_per_s": 17.4}}, "400 °C": {"log10_of_the_rate_per_s": {"ωB97M-V": -22.8, "PBE0-D3(BJ)": -20.9, "r²SCAN-D4": -23.1, "ωB97M(2)": -27.1, "CCSD(T)": -24.2}, "spread_across_methods_in_powers_of_ten": 6.2, "in_ωB97M-V": {"set_by": "the products' parting", "ΔH_kJ_per_mol": 519, "log10_of_the_prefactor_of_exp(−ΔH/RT)_per_s": 17.4}}}, "species": [{"species": "RuO2", "name": "ruthenium dioxide", "formula": "O2Ru", "spin": "singlet", "spins_tried": ["singlet", "triplet", "quintet"], "electronic_energies_of_other_low_spins_over_this_one_kJ_per_mol": {"triplet": {"ωB97M-V": 63.1, "PBE0-D3(BJ)": 38.4, "r²SCAN-D4": 14.4, "ωB97M(2)": 51.3}}, "starts_relaxed": {"by the learned potential": 26, "by DFT, until clearly higher": 9}, "in_PBE0-D3(BJ)": {"bonds_to_the_centre": [{"ligand": "O", "count": 2, "distances_Å": {"Ru–O": 1.661}, "bond_order": 1.64, "relaxed_force_constant_N_per_m": 803, "ligand's_intrinsic_charge_e": -0.6}], "angles_degrees": {"O–Ru–O": [153]}, "centre's_charge_e": {"intrinsic": 1.21, "Bader": 1.55}, "dipole_moment_D": 1.71, "highest_filled_level_eV": -7.86, "orbital_gap_eV": 3.71, "zero_point_energy_kJ_per_mol": 13.2, "entropy_at_298_K_J_per_mol_K": 265, "strongest_harmonic_infrared_bands_[cm⁻¹,km/mol]": [[197, 26], [982, 505], [1028, 5]], "atoms_Å": "Ru 0.000 0.000 0.000; O -0.840 -1.431 -0.084; O 1.175 0.986 0.637"}}, {"species": "RuO", "name": "ruthenium monoxide", "formula": "ORu", "spin": "quintet", "⟨S²⟩_in_ωB97M-V": 6.01, "spins_tried": ["singlet", "triplet", "quintet", "septet"], "electronic_energies_of_other_low_spins_over_this_one_kJ_per_mol": {"broken-symmetry triplet (a mixture of spins, with ⟨S²⟩ = 2.40 in ωB97M-V)": {"ωB97M-V": 35.8, "PBE0-D3(BJ)": 54.4, "r²SCAN-D4": 56.5, "ωB97M(2)": 47.9}, "broken-symmetry singlet (a mixture of spins, with ⟨S²⟩ = 1.48 in ωB97M-V)": {"ωB97M-V": 59.4, "PBE0-D3(BJ)": 76.8, "r²SCAN-D4": 76.0, "ωB97M(2)": 68.1}}, "starts_relaxed": {"by the learned potential": 40, "by DFT, until clearly higher": 4}, "in_PBE0-D3(BJ)": {"bonds_to_the_centre": [{"ligand": "O", "count": 1, "distances_Å": {"Ru–O": 1.693}, "bond_order": 1.92, "relaxed_force_constant_N_per_m": 689, "ligand's_intrinsic_charge_e": -0.6}], "centre's_charge_e": {"intrinsic": 0.6, "Bader": 0.71}, "centre's_intrinsic_spin_population": 3.25, "dipole_moment_D": 3.77, "highest_filled_level_eV": -6.39, "orbital_gap_eV": 3.59, "zero_point_energy_kJ_per_mol": 5.5, "entropy_at_298_K_J_per_mol_K": 237, "strongest_harmonic_infrared_bands_[cm⁻¹,km/mol]": [[920, 180]], "atoms_Å": "Ru 0.000 0.000 0.000; O -1.287 0.419 1.017"}}, {"species": "O", "name": "oxygen atom", "formula": "O", "smiles": "[O]", "spin": "triplet", "⟨S²⟩_in_ωB97M-V": 2.004}], "notes_on_the_results": {"doubts": ["The reaction energy by ωB97M(2) lies 51 kJ/mol outside the range of ωB97M-V, PBE0-D3(BJ) and r²SCAN-D4. Either side may be wrong, as where one determinant describes a species badly.", "CCSD(T) is unsure for RuO, whose T1 diagnostic is 0.042."]}, "run_times": ["search over shapes, conformers and spins, with the learned potential OrbMol-v2, 2 runs (2 to 3 atoms): 13 to 14 s each on 4 vCPUs (AMD EPYC, Intel Xeon).", "PBE0-D3(BJ) relaxations and vibrations, in the DFT code, 3 runs (1 to 3 atoms): 5 to 552 s each on 4 vCPUs (AMD EPYC, Intel Xeon).", "single points in four functionals, with PBE0's charges and bond orders, in the DFT code, 6 runs (1 to 3 atoms): 4 to 115 s each on 4 vCPUs (AMD EPYC).", "PBE0 single points without and with spin–orbit coupling, in the DFT code, 3 runs (1 to 3 atoms): 5 to 23 s each on 4 vCPUs (AMD EPYC).", "CCSD(T) in a triple-zeta basis, and MP2 in a quadruple-zeta one, in the DFT code, 3 runs (1 to 3 atoms): 4 to 44 s each on 4 vCPUs (AMD EPYC).", "PBE0-D3(BJ) single points of the two unrelaxed fragments, in the DFT code (2 atoms): 5 s on 4 vCPUs (AMD EPYC)."]}